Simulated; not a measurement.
{"formula": "Ce3CuGeS7", "space_group": "P6_3", "property": "surface energy and band edges", "of": {"face": "(1 0 -1 1)", "terminations": ["S (out of CeS), with S (out of CeS2) at 0.51 Å and Ce at 0.71 Å beneath it as cut", "CeS (out of CeS2), with S at 0.09 Å, S at 0.39 Å, Ce (out of CeS) at 0.49 Å and Cu at 1.28 Å beneath it as cut"]}, "method": {"name": "r²SCAN on a slab", "program": "dft"}, "notes": ["The cut isn't flat, but goes round some atoms.", "The cut breaks 14.6 Ce–S (2.91 to 3.22 Å) and 0.9 Ge–S (2.23 Å) bonds per nm², for the two new faces together.", "The slab's two sides differ, so its energy and stress are their means, and any pair of numbers is in the order of the terminations.", "The slab is bare and stoichiometric. A learned potential (PET-OMat) chose its cut.", "The remaining notes are on the crystal's structure and ground state.", "r²SCAN leaves the 4f electron of trivalent Ce at the Fermi level, which can make an insulator a metal. A partly filled 4f shell has several states in r²SCAN, and a calculation can end in one that is up to 0.1 eV per atom above the lowest.", "r²SCAN can choose the wrong magnetic order, or give one to a crystal that really has none."], "caution": "Some of these results are doubtful; see the notes after them.", "values": {"mean_surface_energy_J_per_m2": null, "ionisation_energy_eV": null, "electron_affinity_eV": null}, "structure": {"cell": {"a": 10.253, "c": 5.893}, "sites": [["Ce", "6c", 0.1285, 0.3569, 0], ["Cu", "2a", 0, 0, 0.032], ["Ge", "2b", "1/3", "2/3", 0.4169], ["S", "2b", "1/3", "2/3", 0.7883], ["S", "6c", 0.0896, 0.249, 0.5203], ["S", "6c", 0.1057, 0.5836, 0.2678]], "relaxed_in": "r²SCAN", "starting_structure": "a calculated one from the Materials Project", "slab": {"atoms": 120, "thickness_A": 24.5, "surface_cell": {"a": 10.25, "b": 11.83, "gamma": 64.3}}}, "ground_state": {"method": "r²SCAN", "program": "dft", "energy_above_hull_meV_per_atom": 0, "magnetic_order": "ferromagnetic", "kind_of_order_is_decided_in_this_method": false}, "notes_on_the_results": {"notes": ["Those differ slightly, which adds to the error of any difference between the runs, and can by itself fail a check.", "As cut, the slab has an electric field inside, from a polar cut or from charge that passes between its sides, and it wasn't relaxed. Another termination of this face needn't have one. Such a field tilts a slab's levels, and makes its energy depend on its thickness. So its figures are unreliable, and none is given as a value.", "The remaining notes are on the crystal's structure and ground state.", "The magnetic order is undecided, since the runs disagree on how the lowest states rank.", "Beside the open 4f shell of trivalent Ce, the gap in r²SCAN usually opens at the 4f levels, and one of this size was typically a third of HSE06's in our tests."], "on_the_method": {"known_error": "None applies, since it gives no value."}}, "run_times": {"this_property": ["The learned potential PET-OMat, first guess at the structure, which DFT may not use (24 atoms): 7 s on 4 vCPUs (Intel Xeon).", "The learned potential PET-OMat, screening and relaxations of candidate slabs, 5 runs: from 49 s (at most 96 atoms, 1 face) to 4.1 min (at most 96 atoms, 12 faces) on 16 vCPUs, summing to 9.8 min.", "r²SCAN single point, with its SCF unconverged, 2 runs (spin-polarised, cell with vacuum): 22 min (48 atoms, 15 k-points) and 55 min (72 atoms, 9 k-points) on 16 vCPUs (AMD EPYC).", "r²SCAN single point, unfinished, 2 runs (spin-polarised, cell with vacuum): 5.0 h (72 atoms, 9 k-points) and 5.0 h (144 atoms, 6 k-points) on 32 vCPUs (AMD EPYC).", "r²SCAN relaxation in a fixed cell, with its SCF unconverged, 2 runs (12 k-points, spin-polarised, cell with vacuum): 19 min (48 atoms) and 44 min (72 atoms) on 16 vCPUs (AMD EPYC).", "r²SCAN relaxation in a fixed cell (48 atoms, 12 k-points, spin-polarised, cell with vacuum, 6 steps): 1.8 h on 32 vCPUs (AMD EPYC).", "r²SCAN single point (48 atoms, 15 k-points, spin-polarised, cell with vacuum): 42 min on 32 vCPUs (AMD EPYC).", "r²SCAN single point (24 atoms, 60 k-points, spin-polarised): 19 min on 16 vCPUs (AMD EPYC).", "r²SCAN relaxation in a fixed cell, unfinished (72 atoms, 12 k-points, spin-polarised, cell with vacuum): 5.0 h on 32 vCPUs (AMD EPYC).", "r²SCAN single point, 7 runs (spin-polarised): from 2.9 min (24 atoms, 63 k-points) to 71 min (120 atoms, 9 k-points, cell with vacuum) on 16 vCPUs (AMD EPYC), summing to 3.5 h.", "r²SCAN single point, 3 runs (spin-polarised, cell with vacuum): from 63 min (144 atoms, 18 k-points) to 1.9 h (120 atoms, 30 k-points) on 32 vCPUs, summing to 4.1 h.", "r²SCAN single point with band energies (24 atoms, 45 k-points, bands at 1 k-point, spin-polarised): 7.8 min on 16 vCPUs (AMD EPYC).", "r²SCAN single point with band energies (24 atoms, 16 k-points, bands at 1 k-point, spin-polarised): 26 min on 4 vCPUs (AMD EPYC).", "HSE06 single point with band energies (24 atoms, 16 k-points, bands at 2 k-points, spin-polarised): 49 min on 16 vCPUs (AMD EPYC).", "Together these used 811 vCPU-hours.", "These runs were for 6 cuts of its faces together."]}}